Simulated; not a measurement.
{"property": "XPS core-level shifts at a defect", "host": "silicon", "formula": "Si", "space_group": "Fd-3m", "defect": "Al on a site of Si next to Sb on a site of Si", "symbol": "Al_Si–Sb_Si(0)", "charge": 0, "series": ["Core-level shifts of Sb in silicon", "Core-level shifts of Al in silicon", "Core-level shifts of the host's atoms around a guest on a site of Si next to Sb on a site of Si in silicon"], "method": "Every value is calculated by DFT, and not measured, in the plane-wave PAW program VASP 6.6.1. The cell has 216 sites, on a lattice from r²SCAN in our DFT code, with one mean-value k-point, a cutoff of 320 eV and the PAW files Al_GW, Sb_d_GW and Si_GW. The start is the lowest state of this charge in an earlier search of many sites, shapes and spins, in r²SCAN and HSE06. Its relaxation is in the meta-GGA r²SCAN, as a closed shell. That state's bonds, charges and core levels are used to choose at most three atoms, within 5.5 Å of the defect. On that structure, r²SCAN, the screened hybrid HSE06 and the GGA PBEsol give each one's binding energy as the difference of two total energies (ΔSCF), without and with a whole core hole. Its electron leaves the cell, the valence electrons relax, and the atoms and the other core electrons are held. The hole has no spin, and there is no spin–orbit coupling. Such an energy holds a constant of the PAW file, so only its shift is given, from a reference in the same supercell. Our own code aligns each cell with the perfect one by its far atoms' core levels, and takes out the potential of a charged defect's images, as Kumagai and Oba's point charges (Phys. Rev. B 89, 195205) in the crystal's calculated static permittivity. The warm-ups start from neutral atoms' density, which in a charged cell draws a harmless warning from VASP's mixer (BRMIX).", "definitions": "A positive shift is to a higher binding energy. It's that between two peaks of one sample, with one Fermi level, in the limit of few defects. A defect that moves the Fermi level also moves all the peaks together, which isn't counted. A charged defect's own potential is counted, with no screening by free carriers or by a nearby defect of the other sign. The initial-state part is from the Kohn–Sham core level in the ground state, and the screening part is the rest, which is negative where the electrons screen the hole better than at the reference. The final state is the one that an SCF with a closed shell reached, and there are no satellites, widths or intensities. Few atoms lie beside a dilute defect, so a shift doesn't show that its peak could be seen. A small v is a vacancy.", "lab_check": "This method missed its lab check, whose mark was a mean miss of 25%. On 36 shifts of a host's atom with one or two known bonds changed, r²SCAN's mean miss was 0.63 eV, or 56% of the measured shifts' mean size (59% in HSE06 and 52% in PBEsol). Of the 34 that were measured at 0.3 eV or more, it gave 33 the right sign and 1 almost no shift, but it gave the smaller shift of Si–H in silicon the wrong sign. All are lines of O, C, Si, Ge or As, so no metal's line was checked, and none was measured at a lone defect in a bulk crystal. They are of the same bond at a surface, at an interface or in a film, where its strain, screening and charge differ. Our shift was too large in 13 of the 14 where our defect was charged (mostly O–H), and too small in 15 of the 22 where it was neutral. On 6 shifts between two forms of a guest, mostly in heavily doped or implanted samples, r²SCAN's mean miss was 2.55 eV (89%), with every sign right. Most of that miss is from two shifts in SiO₂ between forms of opposite charge, which it made about 2.5 times too large.", "known_error": "In our tests in r²SCAN, a cell about twice as large moved 35 shifts at 16 charged defects by a mean 0.02 eV (1.5% of their mean size) and at most 0.08, and 12 shifts at 6 neutral ones by a mean 0.04 eV (6%) and at most 0.15, at a deep defect in silicon. A cutoff of 600 eV with harder PAW files for the light elements moved 20 shifts by a mean 0.01 eV (0.7%). Like atoms' core levels in the perfect cells differ by up to 0.04 eV, and mostly by under 0.01, so a shift of under 0.1 eV means little. Searching 61 defects again, with three times the random moves, found a lower state at 7 of their 183 stable charges (4%).", "notes": ["With one k-point, atoms that should be alike beside a deep defect in silicon can differ in their places and shifts, and the most shifted of them is the one given. ", "In our tests on a few gas molecules, the frozen core of this PAW file for Al put two Al 2p shifts a mean 0.15 eV (12%) off all-electron ΔSCF's in PySCF.", "In our tests on a few gas molecules, the frozen core of this PAW file for Si made Si 2p shifts about 10% larger than all-electron ΔSCF's in PySCF with bonds to F or Cl, and about 20% with bonds to O."], "lines": [{"line": "Sb 3d", "atom": "Sb1", "which": "the defect's own Sb", "neighbours_in_r²SCAN": "3 Si at 2.54 to 2.55 Å and 1 Al at 2.61 Å", "against": "the line of Sb_Si(+1) in the same crystal", "shift_eV": {"r²SCAN": -0.66, "HSE06": -0.67, "PBEsol": -0.61}, "agreement_between_methods": "The three methods agree on the sign. They span 0.06 eV, or 9% of their mean size.", "parts_in_r²SCAN_eV": {"initial_state": -0.69, "screening": 0.03}, "alignment_and_images_included_in_r²SCAN_eV": -0.22, "reference_sites_in_r²SCAN": [{"neighbours": "4 Si at 2.56 Å"}]}, {"line": "Al 2p", "atom": "Al2", "which": "the defect's own Al", "neighbours_in_r²SCAN": "3 Si at 2.40 Å and 1 Sb at 2.61 Å", "against": "the line of Al_Si(-1) in the same crystal", "shift_eV": {"r²SCAN": 0.65, "HSE06": 0.66, "PBEsol": 0.6}, "agreement_between_methods": "The three methods agree on the sign. They span 0.06 eV, or 9% of their mean size.", "parts_in_r²SCAN_eV": {"initial_state": 0.64, "screening": 0.01}, "alignment_and_images_included_in_r²SCAN_eV": 0.24, "reference_sites_in_r²SCAN": [{"neighbours": "4 Si at 2.41 to 2.42 Å"}]}, {"line": "Si 2p", "atom": "Si3", "which": "the Si whose bonds the defect changes most, or one of several such, which is on or near a site of its own, 2.4 Å from the nearest part of the defect", "neighbours_in_r²SCAN": "3 Si at 2.34 Å and 1 Al at 2.40 Å", "against": "the line of Si in the perfect crystal", "shift_eV": {"r²SCAN": -0.54, "HSE06": -0.55, "PBEsol": -0.49}, "agreement_between_methods": "The three methods agree on the sign. They span 0.06 eV, or 11% of their mean size.", "parts_in_r²SCAN_eV": {"initial_state": -0.55, "screening": 0.01}, "alignment_and_images_included_in_r²SCAN_eV": 0.02, "reference_sites_in_r²SCAN": [{"neighbours": "4 Si at 2.36 Å"}]}], "structure_in_r²SCAN": {"shape": "One Sb lies on a 4-fold site of Si, with 3 Si at 2.54 to 2.55 Å and 1 Al at 2.61 Å. One Al lies on a 4-fold site of Si, with 3 Si at 2.40 Å and 1 Sb at 2.61 Å. Those two atoms are 2.61 Å apart.", "largest_force_eV_per_Å": 0.02, "triplet_above_the_closed_shell_at_this_structure_and_k_point_eV": 1.05, "nearest_and_most_shifted_atoms": {"columns": "atom, x, y and z (Å from the defect's middle), and initial-state shift (eV; Al 2p, Sb 3d and Si 2p) from its own site in the perfect crystal, or for one of the defect's own atoms from its reference", "rows": ["Sb1 0.754 -0.753 0.754 -0.69", "Al2 -0.754 0.754 -0.753 +0.64", "Si3 -2.039 2.042 0.806 -0.55", "Si4 -2.039 -0.806 -2.042 -0.54", "Si5 0.809 2.040 -2.041 -0.53", "Si6 2.225 -2.223 -0.710 +0.30", "Si7 2.225 0.710 2.223 +0.30", "Si8 -0.710 -2.226 2.225 +0.30", "Si9 -0.598 3.362 -3.362 -0.09", "Si10 -3.364 3.364 -0.597 -0.10", "Si11 -3.364 0.597 -3.364 -0.10", "Si12 -3.361 0.628 2.122 -0.04", "Si13 -3.361 -2.123 -0.628 -0.04", "Si14 -0.627 3.362 2.124 -0.04", "Si15 2.124 3.363 -0.627 -0.04", "Si16 2.124 0.627 -3.363 -0.04"]}, "references": {"Al_Si(-1)": "One Al lies on a 4-fold site of Si, with 4 Si at 2.41 to 2.42 Å.", "Sb_Si(+1)": "One Sb lies on a 4-fold site of Si, with 4 Si at 2.56 Å."}, "primitive_cell_Å": ["0.0000 2.7221 -2.7221", "-2.7221 -2.7221 0.0000", "0.0000 2.7221 2.7221"], "supercell_matrix": [[-3, -6, -3], [-3, 0, 3], [-3, 0, -3]], "nearest_image_Å": 16.3}, "run_times": ["r²SCAN relaxation in VASP, with core levels and a triplet's single point, 3 runs (216 atoms): 602 to 1,178 s each on 16 vCPUs (AMD EPYC, Intel Xeon).", "r²SCAN relaxation of the perfect cell in VASP, with core levels and Bader charges (216 atoms): 466 s on 16 vCPUs (AMD EPYC).", "r²SCAN single point in VASP, and its Bader charges in critic2 (216 atoms): 447 s on 16 vCPUs (Intel Xeon).", "r²SCAN single points without a core hole and with each, in VASP, from a semilocal warm-up, 4 runs (216 atoms): 481 to 1,728 s each on 16 vCPUs (AMD EPYC, Intel Xeon).", "HSE06 single point without a core hole, in VASP, from a semilocal warm-up, 4 runs (216 atoms): 1,251 to 2,013 s each on 16 vCPUs (AMD EPYC, Intel Xeon).", "HSE06 single point with a core hole, in VASP, from a semilocal warm-up, 6 runs (216 atoms): 870 to 2,431 s each on 16 vCPUs (AMD EPYC, Intel Xeon).", "PBEsol single points without a core hole and with each, in VASP, from a semilocal warm-up, 4 runs (216 atoms): 225 to 434 s each on 16 vCPUs (AMD EPYC).", "PBEsol single point without a core hole, in VASP, from a semilocal warm-up (216 atoms): 156 s on 16 vCPUs (AMD EPYC)."]}